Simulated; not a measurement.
{"formula": "VMnRuPt", "space_group": "Pmmm", "property": "plasma frequency and Fermi velocity", "method": {"name": "r²SCAN", "program": "The DFT code and BoltzTraP2 26.3.1", "known_error": "In our tests on 28 metals, its plasma frequencies missed the measured ones by 13% in the median and were mostly too high, most of all in the magnets Fe and FeSn, at 1.7 and 2.6 times the measured."}, "notes": ["BoltzTraP2 interpolated the bands from 546 irreducible k-points. The sums over the Fermi surface are at 300 K, without spin–orbit coupling. The plasma frequency is Drude's, unscreened. All electrons are taken to have one mean free path λ, which isn't calculated. Correlations that make electrons heavier are left out.", "These are the figures of the magnetic order that is given, and can change much with that order.", "The remaining notes are on the crystal's structure and ground state.", "r²SCAN can give a metal moments that are too large, or that the real one lacks, and can choose the wrong order."], "structure": {"cell": {"a": 3.534, "b": 3.873, "c": 4.095}, "sites": [["V", "1a", 0, 0, 0], ["Mn", "1g", 0, 0.5, 0.5], ["Ru", "1f", 0.5, 0.5, 0], ["Pt", "1d", 0.5, 0, 0.5]], "relaxed_in": "r²SCAN", "starting_structure": "a calculated one from the Alexandria database"}, "values": {"plasma_frequency_eV": 4.74, "rms_fermi_velocity_1e5_m_per_s": 3.39, "resistivity_times_mean_free_path_1e-16_ohm_m2": 8.25, "lowest_plasma_frequency_eV": 4.5, "highest_plasma_frequency_eV": 4.9, "resistivity_times_mean_free_path_along_best_axis_1e-16_ohm_m2": 8.02, "resistivity_times_mean_free_path_along_worst_axis_1e-16_ohm_m2": 8.45, "spin_polarisation_of_current_percent": -22}, "ground_state": {"method": "r²SCAN", "program": "dft", "energy_above_hull_meV_per_atom": 137, "magnetic_order": "ferrimagnetic"}, "notes_on_the_results": {"notes": ["The plasma frequency is 4.90 eV along b, 4.80 along a and 4.50 along c, with a root mean square of 4.74.", "The resistivity times λ is 8.02 × 10⁻¹⁶ Ω m² along b, 8.31 along a and 8.45 along c, with a harmonic mean of 8.25.", "The mean plasma frequency is 2.96 eV for the majority spin and 3.70 eV for the minority spin, which add in squares. In these sums the two spins have 0.46 and 0.59 states per eV and atom, with root-mean-square velocities of 3.21 and 3.52 × 10⁵ m/s. With one relaxation time, the current's spin polarisation is 22%, in favour of the minority spin."]}, "run_times": {"this_property": ["r²SCAN single point with band energies, 3 runs (4 atoms, 3,696 k-points, spin-polarised): from 13 s (bands at 220 k-points) to 18 s (bands at 320 k-points) on 16 vCPUs (AMD EPYC), summing to 47 s.", "BoltzTraP2, band interpolation and Boltzmann transport, 2 runs (4 atoms, 13 bands): 11 s (220 irreducible k-points) and 12 s (546 irreducible k-points) on 4 vCPUs (AMD EPYC).", "Together these used 14 vCPU-minutes."]}}